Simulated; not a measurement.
{"formula": "Sr2ScAlSe5", "space_group": "Cmc2_1", "property": "surface energy and band edges", "of": {"face": "(1 0 0)", "termination": "Sr2ScAlSe5, with Sr2ScAlSe5 at 2.01 Å beneath it as cut"}, "method": {"name": "r²SCAN+rVV10 on a slab, with HSE06 for the band edges that are marked so", "program": "dft", "known_error": "In our tests on ten faces, ionisation energies were on average 0.4 eV off in HSE06 and 0.8 in r²SCAN, and up to 1.1 and 1.7 too low (MgO), and seven faces' affinities 0.3 and 0.4 eV off on average, and up to 0.9 and 1.2; the surface energy is untested."}, "notes": ["The band edges are the crystal's own, and leave out the face's states in the gap.", "The cut breaks 10.5 Sr–Se (3.07 to 3.41 Å), 3.5 Sc–Se (2.68 to 2.80 Å) and 1.7 Al–Se (2.43 Å) bonds per nm², for the two new faces together.", "The slab is bare and stoichiometric. A learned potential (PET-OMat) chose its cut and starting positions, from which r²SCAN+rVV10 relaxed it, with its middle held. A reconstruction may have been missed.", "The remaining notes are on the crystal's structure and ground state.", "The gap in r²SCAN+rVV10 is typically 20 to 30% too narrow, by our tests."], "structure": {"cell": {"a": 4.011, "b": 18.036, "c": 12.73}, "sites": [["Sr", "4a", 0, 0.1182, 0], ["Sr", "4a", 0, 0.1286, 0.362], ["Sc", "4a", 0, 0.2091, 0.6562], ["Al", "4a", 0, 0.4389, 0.2502], ["Se", "4a", 0, 0.0487, 0.6433], ["Se", "4a", 0, 0.2924, 0.0167], ["Se", "4a", 0, 0.311, 0.3075], ["Se", "4a", 0, 0.3525, 0.6781], ["Se", "4a", 0, 0.5011, 0.4104]], "relaxed_in": "r²SCAN+rVV10", "starting_structure": "a calculated one from the Alexandria database", "slab": {"atoms": 162, "thickness_A": 18.1, "surface_cell": {"a": 12.73, "b": 18.04, "gamma": 90.0}}}, "values": {"surface_energy_J_per_m2": 0.94, "ionisation_energy_eV": 5.21, "electron_affinity_eV": 3.35, "ionisation_energy_hse06_eV": 5.46, "electron_affinity_hse06_eV": 3.06, "gap_at_face_eV": 1.68, "filled_surface_states_above_valence_top_eV": 0.17, "tensile_surface_stress_averaged_over_directions_N_per_m": 0.0, "outer_atoms_move_out_from_slab_middle_A": {"Se": {"least": -0.17, "greatest": 0.36}, "Sc": -0.52, "Sr": -0.18, "Al": -0.38}}, "ground_state": {"method": "r²SCAN+rVV10", "program": "dft", "energy_above_hull_meV_per_atom": 7, "magnetic_order": "none"}, "notes_on_the_results": {"notes": ["Another cut of this face gives 0.89 J/m²."]}, "run_times": {"this_property": ["The learned potential PET-OMat, first guess at the structure, which DFT may not use (18 atoms): 9 s on 4 vCPUs (AMD EPYC).", "The learned potential PET-OMat, screening and relaxations of candidate slabs, 4 runs (at most 128 atoms): from 43 s (1 face) to 4.9 min (14 faces) on 16 vCPUs, summing to 8.9 min.", "r²SCAN+rVV10 relaxation in a fixed cell, 6 runs (cell with vacuum): from 49 s (36 atoms, 8 k-points, 6 steps) to 5.1 min (162 atoms, 2 k-points, 6 steps) on 16 vCPUs (Intel Xeon), summing to 18 min.", "r²SCAN+rVV10 single point, 16 runs: from 28 s (18 atoms, 84 k-points) to 6.2 min (162 atoms, 4 k-points, cell with vacuum) on 16 vCPUs (Intel Xeon), summing to 34 min.", "r²SCAN+rVV10 single point, 3 runs (18 atoms): from 38 s (30 k-points) to 45 s (40 k-points) on 4 vCPUs (Intel Xeon), summing to 2.1 min.", "r²SCAN+rVV10 single point with band energies, 3 runs (cell with vacuum): from 3.5 min (54 atoms, 21 k-points, bands at 21 k-points) to 18 min (162 atoms, 4 k-points, bands at 9 k-points) on 16 vCPUs (Intel Xeon), summing to 40 min.", "r²SCAN+rVV10 single point with band energies, 2 runs (18 atoms, 20 k-points, bands at 1 k-point): 24 to 46 s each on 4 vCPUs (Intel Xeon).", "HSE06 single point, 4 runs: from 23 s (18 atoms, 20 k-points) to 4.3 min (108 atoms, 1 k-point, cell with vacuum) on 16 vCPUs, summing to 11 min.", "Together these used 30 vCPU-hours.", "These runs were for 5 cuts of its faces together."]}}